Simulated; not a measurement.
{"formula": "Sr10(PO4)6S", "space_group": "P-3", "property": "infrared spectrum", "method": {"name": "r²SCAN, from the harmonic vibrations at Γ and the Born charges", "program": "dft", "known_error": "In our tests of r²SCAN on 200 measured infrared and Raman lines of 41 crystals, half of the frequencies were within 1.6% and nine in ten within 7%, soft ones worst, but no intensity was compared with a measurement."}, "notes": ["By symmetry, the optical modes are 20Ag + 20Eg, seen in Raman spectra alone; and 20Au + 20Eu, seen in infrared spectra alone.", "Only a few kinds of bond are examined in naming a mode's motion, so it may also stretch others.", "The lines are at their harmonic, transverse frequencies. Stability away from Γ wasn't calculated. Intensities are areas, averaged over directions and for a mole of the formula as it's written. A relative one has the largest as 100, and is null where symmetry forbids the line. Brackets give the direction of the field that is absorbed. Only the main shares of the kinetic energy are given.", "The remaining notes are on the crystal's structure and ground state.", "The gap in r²SCAN is typically 20 to 30% too narrow, by our tests."], "values": {"infrared_active_lines": 40, "strongest_line_cm-1": 1007, "its_intensity_km_per_mol": 6789, "total_intensity_km_per_mol": 23562, "highest_polar_longitudinal_frequency_cm-1": 1112, "lines": [{"frequency_cm-1": 39, "symmetry": "Eg", "relative_intensity": null, "raman_active": true, "kinetic_energy": "Sr 56%, O 40%"}, {"frequency_cm-1": 52, "symmetry": "Eu (⊥ c)", "relative_intensity": 4, "raman_active": false, "kinetic_energy": "Sr 49%, O 44%"}, {"frequency_cm-1": 88, "symmetry": "Eg", "relative_intensity": null, "raman_active": true, "kinetic_energy": "Sr 67%, O 26%"}, {"frequency_cm-1": 92, "symmetry": "Ag", "relative_intensity": null, "raman_active": true, "kinetic_energy": "Sr 49%, O 47%"}, {"frequency_cm-1": 98, "symmetry": "Ag", "relative_intensity": null, "raman_active": true, "kinetic_energy": "Sr 79%, O 18%"}, {"frequency_cm-1": 99, "symmetry": "Eg", "relative_intensity": null, "raman_active": true, "kinetic_energy": "Sr 73%, O 18%"}, {"frequency_cm-1": 103, "symmetry": "Eu (⊥ c)", "relative_intensity": 0, "raman_active": false, "kinetic_energy": "Sr 71%, O 18%"}, {"frequency_cm-1": 104, "symmetry": "Au (∥ c)", "relative_intensity": 0, "raman_active": false, "kinetic_energy": "Sr 64%, O 32%"}, {"frequency_cm-1": 111, "symmetry": "Au (∥ c)", "relative_intensity": 0, "raman_active": false, "kinetic_energy": "Sr 89%"}, {"frequency_cm-1": 112, "symmetry": "Eg", "relative_intensity": null, "raman_active": true, "kinetic_energy": "Sr 89%"}, {"frequency_cm-1": 113, "symmetry": "Ag", "relative_intensity": null, "raman_active": true, "kinetic_energy": "Sr 65%, O 24%"}, {"frequency_cm-1": 116, "symmetry": "Eu (⊥ c)", "relative_intensity": 4, "raman_active": false, "kinetic_energy": "Sr 76%, O 18%"}, {"frequency_cm-1": 117, "symmetry": "Au (∥ c)", "relative_intensity": 0, "raman_active": false, "kinetic_energy": "Sr 74%, O 19%"}, {"frequency_cm-1": 125, "symmetry": "Eg", "relative_intensity": null, "raman_active": true, "kinetic_energy": "O 48%, Sr 44%"}, {"frequency_cm-1": 130, "symmetry": "Au (∥ c)", "relative_intensity": 0, "raman_active": false, "kinetic_energy": "O 63%, P 17%", "motion": "shifts PO₄ groups"}, {"frequency_cm-1": 139, "symmetry": "Eu (⊥ c)", "relative_intensity": 3, "raman_active": false, "kinetic_energy": "O 47%, Sr 46%"}, {"frequency_cm-1": 142, "symmetry": "Eu (⊥ c)", "relative_intensity": 6, "raman_active": false, "kinetic_energy": "Sr 77%, O 17%"}, {"frequency_cm-1": 144, "symmetry": "Au (∥ c)", "relative_intensity": 1, "raman_active": false, "kinetic_energy": "O 57%, Sr 39%"}, {"frequency_cm-1": 144, "symmetry": "Ag", "relative_intensity": null, "raman_active": true, "kinetic_energy": "Sr 60%, O 30%"}, {"frequency_cm-1": 156, "symmetry": "Ag", "relative_intensity": null, "raman_active": true, "kinetic_energy": "Sr 63%, O 33%"}, {"frequency_cm-1": 167, "symmetry": "Eg", "relative_intensity": null, "raman_active": true, "kinetic_energy": "O 54%, Sr 36%"}, {"frequency_cm-1": 168, "symmetry": "Ag", "relative_intensity": null, "raman_active": true, "kinetic_energy": "Sr 72%, O 18%"}, {"frequency_cm-1": 170, "symmetry": "Eg", "relative_intensity": null, "raman_active": true, "kinetic_energy": "O 46%, Sr 39%"}, {"frequency_cm-1": 170, "symmetry": "Eu (⊥ c)", "relative_intensity": 13, "raman_active": false, "kinetic_energy": "O 45%, Sr 40%"}, {"frequency_cm-1": 177, "symmetry": "Ag", "relative_intensity": null, "raman_active": true, "kinetic_energy": "O 48%, Sr 45%"}, {"frequency_cm-1": 180, "symmetry": "Au (∥ c)", "relative_intensity": 1, "raman_active": false, "kinetic_energy": "S 41%, Sr 40%"}, {"frequency_cm-1": 183, "symmetry": "Eg", "relative_intensity": null, "raman_active": true, "kinetic_energy": "O 48%, Sr 45%"}, {"frequency_cm-1": 185, "symmetry": "Eu (⊥ c)", "relative_intensity": 3, "raman_active": false, "kinetic_energy": "O 52%, Sr 29%"}, {"frequency_cm-1": 190, "symmetry": "Au (∥ c)", "relative_intensity": 11, "raman_active": false, "kinetic_energy": "O 44%, S 29%, Sr 20%"}, {"frequency_cm-1": 194, "symmetry": "Ag", "relative_intensity": null, "raman_active": true, "kinetic_energy": "O 74%"}, {"frequency_cm-1": 209, "symmetry": "Au (∥ c)", "relative_intensity": 6, "raman_active": false, "kinetic_energy": "O 59%, Sr 21%"}, {"frequency_cm-1": 210, "symmetry": "Eu (⊥ c)", "relative_intensity": 3, "raman_active": false, "kinetic_energy": "O 55%, S 20%"}, {"frequency_cm-1": 212, "symmetry": "Eg", "relative_intensity": null, "raman_active": true, "kinetic_energy": "O 67%, Sr 21%"}, {"frequency_cm-1": 214, "symmetry": "Ag", "relative_intensity": null, "raman_active": true, "kinetic_energy": "O 66%, P 22%", "motion": "shifts PO₄ groups"}, {"frequency_cm-1": 222, "symmetry": "Au (∥ c)", "relative_intensity": 3, "raman_active": false, "kinetic_energy": "O 54%, Sr 36%"}, {"frequency_cm-1": 223, "symmetry": "Eu (⊥ c)", "relative_intensity": 4, "raman_active": false, "kinetic_energy": "O 74%, Sr 16%", "motion": "turns PO₄ groups"}, {"frequency_cm-1": 227, "symmetry": "Eg", "relative_intensity": null, "raman_active": true, "kinetic_energy": "O 75%"}, {"frequency_cm-1": 230, "symmetry": "Au (∥ c)", "relative_intensity": 3, "raman_active": false, "kinetic_energy": "O 57%, Sr 33%"}, {"frequency_cm-1": 237, "symmetry": "Eu (⊥ c)", "relative_intensity": 13, "raman_active": false, "kinetic_energy": "O 71%, Sr 16%"}, {"frequency_cm-1": 244, "symmetry": "Ag", "relative_intensity": null, "raman_active": true, "kinetic_energy": "O 54%, Sr 37%"}, {"frequency_cm-1": 249, "symmetry": "Eg", "relative_intensity": null, "raman_active": true, "kinetic_energy": "O 71%"}, {"frequency_cm-1": 250, "symmetry": "Au (∥ c)", "relative_intensity": 0, "raman_active": false, "kinetic_energy": "O 72%, P 17%"}, {"frequency_cm-1": 255, "symmetry": "Ag", "relative_intensity": null, "raman_active": true, "kinetic_energy": "O 86%", "motion": "turns PO₄ groups"}, {"frequency_cm-1": 255, "symmetry": "Eu (⊥ c)", "relative_intensity": 1, "raman_active": false, "kinetic_energy": "S 52%, O 38%"}, {"frequency_cm-1": 415, "symmetry": "Ag", "relative_intensity": null, "raman_active": true, "kinetic_energy": "O 98%", "motion": "bends PO₄ groups"}, {"frequency_cm-1": 419, "symmetry": "Eg", "relative_intensity": null, "raman_active": true, "kinetic_energy": "O 99%", "motion": "bends PO₄ groups"}, {"frequency_cm-1": 419, "symmetry": "Eu (⊥ c)", "relative_intensity": 0, "raman_active": false, "kinetic_energy": "O 98%", "motion": "bends PO₄ groups"}, {"frequency_cm-1": 433, "symmetry": "Ag", "relative_intensity": null, "raman_active": true, "kinetic_energy": "O 98%", "motion": "bends PO₄ groups"}, {"frequency_cm-1": 434, "symmetry": "Eg", "relative_intensity": null, "raman_active": true, "kinetic_energy": "O 99%", "motion": "bends PO₄ groups"}, {"frequency_cm-1": 441, "symmetry": "Eu (⊥ c)", "relative_intensity": 0, "raman_active": false, "kinetic_energy": "O 98%", "motion": "bends PO₄ groups"}, {"frequency_cm-1": 446, "symmetry": "Au (∥ c)", "relative_intensity": 0, "raman_active": false, "kinetic_energy": "O 98%", "motion": "bends PO₄ groups"}, {"frequency_cm-1": 458, "symmetry": "Au (∥ c)", "relative_intensity": 0, "raman_active": false, "kinetic_energy": "O 98%", "motion": "bends PO₄ groups"}, {"frequency_cm-1": 548, "symmetry": "Eu (⊥ c)", "relative_intensity": 0, "raman_active": false, "kinetic_energy": "O 77%, P 23%", "motion": "bends PO₄ groups"}, {"frequency_cm-1": 548, "symmetry": "Au (∥ c)", "relative_intensity": 14, "raman_active": false, "kinetic_energy": "O 76%, P 24%", "motion": "bends PO₄ groups"}, {"frequency_cm-1": 563, "symmetry": "Eg", "relative_intensity": null, "raman_active": true, "kinetic_energy": "O 77%, P 23%", "motion": "bends PO₄ groups"}, {"frequency_cm-1": 565, "symmetry": "Eu (⊥ c)", "relative_intensity": 14, "raman_active": false, "kinetic_energy": "O 77%, P 23%", "motion": "bends PO₄ groups"}, {"frequency_cm-1": 567, "symmetry": "Au (∥ c)", "relative_intensity": 0, "raman_active": false, "kinetic_energy": "O 75%, P 25%", "motion": "bends PO₄ groups"}, {"frequency_cm-1": 573, "symmetry": "Ag", "relative_intensity": null, "raman_active": true, "kinetic_energy": "O 80%, P 19%", "motion": "bends PO₄ groups"}, {"frequency_cm-1": 574, "symmetry": "Eg", "relative_intensity": null, "raman_active": true, "kinetic_energy": "O 76%, P 23%", "motion": "bends PO₄ groups"}, {"frequency_cm-1": 578, "symmetry": "Ag", "relative_intensity": null, "raman_active": true, "kinetic_energy": "O 78%, P 22%", "motion": "bends PO₄ groups"}, {"frequency_cm-1": 581, "symmetry": "Eu (⊥ c)", "relative_intensity": 10, "raman_active": false, "kinetic_energy": "O 76%, P 24%", "motion": "bends PO₄ groups"}, {"frequency_cm-1": 590, "symmetry": "Eg", "relative_intensity": null, "raman_active": true, "kinetic_energy": "O 78%, P 22%", "motion": "bends PO₄ groups"}, {"frequency_cm-1": 591, "symmetry": "Ag", "relative_intensity": null, "raman_active": true, "kinetic_energy": "O 78%, P 21%", "motion": "bends PO₄ groups"}, {"frequency_cm-1": 591, "symmetry": "Au (∥ c)", "relative_intensity": 0, "raman_active": false, "kinetic_energy": "O 81%, P 18%", "motion": "bends PO₄ groups"}, {"frequency_cm-1": 938, "symmetry": "Au (∥ c)", "relative_intensity": 2, "raman_active": false, "kinetic_energy": "O 99%", "motion": "stretches P–O symmetrically"}, {"frequency_cm-1": 940, "symmetry": "Eu (⊥ c)", "relative_intensity": 2, "raman_active": false, "kinetic_energy": "O 99%", "motion": "stretches P–O symmetrically"}, {"frequency_cm-1": 941, "symmetry": "Ag", "relative_intensity": null, "raman_active": true, "kinetic_energy": "O 99%", "motion": "stretches P–O symmetrically"}, {"frequency_cm-1": 941, "symmetry": "Eg", "relative_intensity": null, "raman_active": true, "kinetic_energy": "O 99%", "motion": "stretches P–O symmetrically"}, {"frequency_cm-1": 1007, "symmetry": "Eu (⊥ c)", "relative_intensity": 100, "raman_active": false, "kinetic_energy": "O 57%, P 43%", "motion": "stretches P–O antisymmetrically"}, {"frequency_cm-1": 1010, "symmetry": "Eg", "relative_intensity": null, "raman_active": true, "kinetic_energy": "O 57%, P 43%", "motion": "stretches P–O antisymmetrically"}, {"frequency_cm-1": 1010, "symmetry": "Au (∥ c)", "relative_intensity": 51, "raman_active": false, "kinetic_energy": "O 57%, P 43%", "motion": "stretches P–O antisymmetrically"}, {"frequency_cm-1": 1020, "symmetry": "Eg", "relative_intensity": null, "raman_active": true, "kinetic_energy": "O 56%, P 44%", "motion": "stretches P–O antisymmetrically"}, {"frequency_cm-1": 1023, "symmetry": "Au (∥ c)", "relative_intensity": 14, "raman_active": false, "kinetic_energy": "O 59%, P 41%", "motion": "stretches P–O antisymmetrically"}, {"frequency_cm-1": 1026, "symmetry": "Ag", "relative_intensity": null, "raman_active": true, "kinetic_energy": "O 56%, P 44%", "motion": "stretches P–O antisymmetrically"}, {"frequency_cm-1": 1035, "symmetry": "Eu (⊥ c)", "relative_intensity": 41, "raman_active": false, "kinetic_energy": "O 57%, P 43%", "motion": "stretches P–O antisymmetrically"}, {"frequency_cm-1": 1041, "symmetry": "Eg", "relative_intensity": null, "raman_active": true, "kinetic_energy": "O 57%, P 43%", "motion": "stretches P–O antisymmetrically"}, {"frequency_cm-1": 1046, "symmetry": "Ag", "relative_intensity": null, "raman_active": true, "kinetic_energy": "O 57%, P 43%", "motion": "stretches P–O antisymmetrically"}, {"frequency_cm-1": 1055, "symmetry": "Ag", "relative_intensity": null, "raman_active": true, "kinetic_energy": "O 56%, P 43%", "motion": "stretches P–O antisymmetrically"}, {"frequency_cm-1": 1058, "symmetry": "Eu (⊥ c)", "relative_intensity": 13, "raman_active": false, "kinetic_energy": "O 56%, P 44%", "motion": "stretches P–O antisymmetrically"}, {"frequency_cm-1": 1106, "symmetry": "Au (∥ c)", "relative_intensity": 2, "raman_active": false, "kinetic_energy": "O 56%, P 44%", "motion": "stretches P–O antisymmetrically"}]}, "structure": {"cell": {"a": 9.825, "c": 7.216}, "sites": [["Sr", "2d", "1/3", "2/3", 0.0192], ["Sr", "2d", "1/3", "2/3", 0.5212], ["Sr", "6g", 0.0133, 0.2584, 0.7583], ["P", "6g", 0.0299, 0.3993, 0.2527], ["O", "6g", 0.0661, 0.312, 0.4056], ["O", "6g", 0.0999, 0.3813, 0.0694], ["O", "6g", 0.1135, 0.5778, 0.2936], ["O", "6g", 0.1495, 0.6697, 0.7613], ["S", "1a", 0, 0, 0]], "relaxed_in": "r²SCAN", "starting_structure": "a measured one from the Crystallography Open Database"}, "ground_state": {"method": "r²SCAN", "program": "dft", "energy_above_hull_meV_per_atom": 0, "magnetic_order": "none"}, "notes_on_the_results": {"notes": ["The Born charges, as means over directions and each element's atoms, are 2.48 for Sr, 3.29 for P, −1.78 for O and −1.90 for S. A line's dipole needn't follow from the mean Born charges, since their principal values run from −2.66 to −1.30 for O."]}, "run_times": {"this_property": ["r²SCAN DFPT Γ-point phonons, permittivity and Born charges with their ground state (41 atoms, 18 k-points, further k-points of its own for the field's response): 2.3 min on 16 vCPUs (Intel Xeon)."]}}